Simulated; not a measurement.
{"formula": "SrYNiO4", "space_group": "I4mm", "property": "Bader charges", "method": {"name": "r²SCAN+U (U = 2.4 eV on Ni), with Bader's analysis of the density", "program": "our DFT code", "known_error": "In our tests on over 100 crystals, our DFT code's and VASP's mean charges of an element differed by 0.01 e in the median, and by about 0.3 e at most, in perchlorates, where our DFT code's match a calculation with all the electrons."}, "notes": ["Sites are numbered by element in the order of the structure's list, and are given only where an element's atoms differ by 0.05 e or more.", "A Bader charge is not an oxidation state: in a salt it's usually smaller, and in an alloy it also counts how the atoms share the space.", "Our own script averages the atoms' charges, and gives any maximum of the density on a bond between two like atoms of a non-metal or metalloid to those atoms.", "Electrons between the atoms, as in an electride, count as an atom's unless the density has a maximum there.", "The remaining notes are on the crystal's structure and ground state.", "r²SCAN+U can choose the wrong magnetic order, or give one to a crystal that really has none."], "caution": "The crystal's structure or ground state is in some doubt; see the notes after the results.", "structure": {"cell": {"a": 3.75, "c": 12.083}, "sites": [["Sr", "2a", 0, 0, 0], ["Y", "2a", 0, 0, 0.2801], ["Ni", "2a", 0, 0, 0.6404], ["O", "2a", 0, 0, 0.4653], ["O", "2a", 0, 0, 0.8047], ["O", "4b", 0, 0.5, 0.1548]], "relaxed_in": "r²SCAN+U (U = 2.4 eV on Ni)", "starting_structure": "a guess, made by putting other elements into another crystal's structure, and relaxing or resizing it with learned potentials"}, "values": {"mean_charges_e": {"Sr": 1.58, "Y": 2.22, "Ni": 1.42, "O": -1.3}, "charges_of_unlike_sites_e": {"O1": -1.4, "O2": -1.33, "O3": -1.24}, "mean_basin_volumes_Å3": {"Sr": 15.2, "Y": 12.8, "Ni": 7.1, "O": 12.5}}, "ground_state": {"method": "r²SCAN+U", "program": "our DFT code", "energy_above_hull_meV_per_atom": 51, "magnetic_order": "ferromagnetic", "kind_of_order_is_decided_in_this_method": false}, "notes_on_the_results": {"notes": ["The remaining notes are on the crystal's structure and ground state.", "The magnetic order is undecided, since the lowest states are too close to rank with confidence.", "The Ni ions lie on a symmetry axis and, by a rough count from the net moment, may have their d level partly filled, and no run started from a Jahn–Teller distortion that alternates from ion to ion. So r²SCAN+U could have missed a gap that needs such a distortion, or an order of the orbitals or charges.", "The crystal comes out as a metal with its U, which suits insulators: a U favours moments, and an order of charges or orbitals that would open a gap can be missed."]}, "run_times": {"this_property": ["Our DFT code, r²SCAN+U single point with Bader charges (7 atoms, 1,024 k-points, spin-polarised): 54 s on 4 vCPUs (AMD EPYC)."]}}